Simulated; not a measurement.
{"formula": "BaPd2Bi", "space_group": "Pmmn", "property": "relaxed structure and formation energy", "method": {"name": "r²SCAN+rVV10", "program": "dft", "known_error": "On compounds with a large volume per atom in our tests, it missed measured formation enthalpies by 0.06 eV per atom and volumes by 1.7% on average. Its competing phases and elements may have used one too. Put on one zero, their energies agreed within 0.13 meV per atom in nine of ten, but about one magnetic run in fifty ended in another state."}, "notes": ["The values with spin–orbit coupling rest on a further run, with no atom moved. All the others leave it out. In our tests on four compounds of Pb, formation energies lay 0.12 eV per atom below measured enthalpies on average without the coupling, and 0.03 below with it.", "The hull is built from a list of measured and predicted phases of these elements, in the same method. Most of those were relaxed by a learned potential and then loosely by DFT, which in a few left the potential's cell as it was.", "In our tests the cohesive energies of 22 transition metals missed by 0.4 eV per atom on average, and a compound carries its elements' errors in proportion.", "Without spin–orbit coupling, which lowers free atoms of Tl, Pb, Bi and Po, the cohesive energy is too high.", "The states at the Fermi level are averaged over about 0.1 eV.", "Our list of phases has no other structure of this formula, so none was compared."], "values": {"formation_energy_eV_per_atom": -0.668, "energy_above_hull_meV_per_atom": 19, "cohesive_energy_eV_per_atom": 4.08, "band_gap_eV": 0.0, "states_at_fermi_level_per_eV_per_atom": 0.45, "unenhanced_sommerfeld_coefficient_mJ_per_K2_per_mol_of_atoms": 1.07, "density_g_per_cm3": 8.84, "volume_Å3_per_atom": 26.26, "magnetic_order": "none", "formation_energy_with_spin_orbit_eV_per_atom": -0.637, "band_gap_with_spin_orbit_eV": 0.0, "states_at_fermi_level_with_spin_orbit_per_eV_per_atom": 0.48, "dimensions_of_bonding": 3, "is_polar": false, "nearest_neighbours_Å": {"Pd–Bi": 2.78, "Ba–Pd": 3.1}, "neighbours": {"Ba": "8 Pd (2 at 3.10, 2 at 3.49 and 4 at 3.62 Å, the nearest two 54° apart) and 4 Bi (2 at 3.69 and 2 at 3.80 Å) [2 more Bi at 3.99 Å]", "Pd": "3 Bi (1 at 2.78 and 2 at 2.83 Å), 3 Pd (1 at 2.83 and 2 at 2.85 Å) and 4 Ba (1 at 3.10, 1 at 3.49 and 2 at 3.62 Å)", "Bi": "6 Pd (2 at 2.78 and 4 at 2.83 Å) and 4 Ba (2 at 3.69 and 2 at 3.80 Å) [2 more Ba at 3.99 Å]"}, "lowest_mixture_of_other_formulas": [{"formula": "BaPd2Bi2", "space_group": "P2_1/m", "share_of_atoms": 0.625, "formation_energy_eV_per_atom": -0.706, "structure_is_from": "the Materials Project"}, {"formula": "BaPd2", "space_group": "Fd-3m", "share_of_atoms": 0.375, "formation_energy_eV_per_atom": -0.657, "structure_is_from": "the Materials Project"}], "energy_above_that_mixture_meV_per_atom": 19}, "structure": {"origin_choice": 2, "cell": {"a": 4.846, "b": 7.288, "c": 5.949}, "sites": [["Ba", "2a", 0.25, 0.25, 0.1419], ["Pd", "4e", 0.25, 0.0561, 0.605], ["Bi", "2b", 0.25, 0.75, 0.3257]], "relaxed_in": "r²SCAN+rVV10", "before_relaxation": {"source": "a calculated one from the Alexandria database", "space_group": "Pmmn", "origin_choice": 2, "cell": {"a": 4.91, "b": 7.486, "c": 6.053}, "sites": [["Ba", "2a", 0.25, 0.25, 0.1401], ["Pd", "4e", 0.25, 0.0558, 0.6113], ["Bi", "2b", 0.25, 0.75, 0.3454]]}}, "notes_on_the_results": {"notes": ["DFT reaches this structure both by itself and after a learned potential has taken the relaxation's first steps. No distortion of lower symmetry was looked for, except any that an order of spins or orbitals brings, so the crystal may be unstable against one.", "The formation energy is relative to bcc Ba, fcc Pd (ferromagnetic in r²SCAN+rVV10, unlike the real metal; the moments lower it by about 10 meV per atom) and rhombohedral Bi.", "The relaxed crystal is itself among the listed phases, one from Alexandria.", "No lower state came from starting with parallel spins."]}, "run_times": {"relaxation_and_ground_state": ["The learned potential PET-MAD, first guess at the structure, which DFT may not use (8 atoms): 17 s on 4 vCPUs (AMD EPYC).", "r²SCAN+rVV10 single point, 6 runs (8 atoms): from 10 s (144 k-points, light settings) to 27 s (420 k-points) on 4 vCPUs (AMD EPYC), summing to 1.7 min.", "r²SCAN+rVV10 relaxation, 2 runs (8 atoms): 13 s (180 k-points, 6 steps) and 13 s (420 k-points, 4 steps) on 16 vCPUs (AMD EPYC).", "r²SCAN+rVV10 relaxation (8 atoms, 72 k-points, 5 steps): 19 s on 4 vCPUs (AMD EPYC).", "r²SCAN+rVV10 single point with band energies (8 atoms, 240 k-points, bands at 180 k-points): 16 s on 16 vCPUs (AMD EPYC).", "r²SCAN+rVV10 single point with density of states (8 atoms, 108 k-points, 864-point k-mesh for the density of states): 12 s on 16 vCPUs (AMD EPYC).", "r²SCAN+rVV10+SOC single point with density of states (8 atoms, 108 k-points, 864-point k-mesh for the density of states): 41 s on 16 vCPUs (AMD EPYC).", "Together these used 35 vCPU-minutes."]}}